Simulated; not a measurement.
{"material": "GaN with Ca on 12.5% of the cation sites and Ge on 12.5% of the cation sites, stress-free", "series": ["GaN with 6 Ca on cation sites and 6 X on cation sites, in a cell of 48 formula units, stress-free: the element X changes", "GaN with 6 X on cation sites and 6 Ge on cation sites, in a cell of 48 formula units, stress-free: the element X changes", "GaN with n Ca on cation sites and n Ge on cation sites, in a cell of 48 formula units, stress-free: the number n changes"], "method": "Plane-wave PAW DFT in our DFT code, with static nuclei, in a neutral periodic cell of 48 formula units, Ga36Ca6Ge6N48. Structures were searched with the learned potential PET-MAD, which also proposed the steps, and relaxed on r²SCAN+rVV10's forces at the k-point (¼, ¼, ¼). Values in r²SCAN, PBEsol and LDA are each relaxed again in that functional, on its own lattice, and HSE06's are single points on the r²SCAN+rVV10 structures. Energies, gaps and charges are taken on four k-points that include Γ, after a search for lower electronic states, which also tries spin in the main method, and in the others if the gap is narrow. A gap is between the last filled and the first empty level there, a defect's included. The smooth cutoff is centred at 570 eV, or 510 eV in HSE06. The cell's size and c/a are free, and it keeps its hexagonal or cubic shape. The cations are in one fixed quasi-random arrangement. Coordinations are Hoppe's effective ones, with their weighted bond lengths. The layered structure is the wurtzite's own cell, relaxed with each column's mean buckling held at zero, so it needn't be a minimum. Rock salt and zinc blende have a quasi-random arrangement of their own. Two cells' levels are lined up by the mean electrostatic potential at their N atoms. There is no vibrational, surface or interface energy.", "known_errors": ["The checks against measurements give mean differences, for r²SCAN+rVV10 unless another method is named. Our marks were set beforehand. A value's is in brackets, and changes between compositions or stresses have to be within 50% of their size, with 80% going the right way.", "The lattice constant a, against AlScN and GaScN films: 0.8% off on 13 values (mark 1%); the changes are 31% off; 9 of 9 go the right way. This met our marks.", "The ratio c/a, against AlScN, AlBN, GaScN and ZnMgO films: 0.9% off on 20 values (mark 1.5%); the changes are 33% off; 12 of 12 go the right way. This met our marks.", "The HSE06 gap, against AlScN, AlBN, AlYN and ZnMgO films: 12% off on 13 values (mark 10%); the changes are 39% off; 7 of 8 go the right way. This missed our marks.", "The dopant's share past which rock salt is lower than wurtzite, against where it first appears in films: 33% off on 4 values (mark 25%). This missed our marks. It's 49% against 35 to 40% in AlScN, 37% against 58% in ZnMgO, and 19% against 30% in AlCrN.", "Other dopants weren't checked, nor the effects of vacancies or strain.", "VASP's r²SCAN+rVV10 differs by 1% on 7 energies (of 339 meV per formula unit on average).", "In undoped crystals, on 33 energies (of 350 meV per formula unit on average), the differences from the RPA are 3% for r²SCAN+rVV10, 5% for r²SCAN, 9% for PBEsol, 6% for LDA and 4% for HSE06.", "A doped cell's stress-free phases are searched twice, the second time harder. So a lower form may remain.", "Another quasi-random arrangement of the dopants changed 36 energies between phases by 5% on average, and 27 meV per formula unit at most."], "doubts": ["Some of these results are doubtful; see the notes after them."], "energy_over_the_wurtzite_phase_meV_per_formula_unit": {"layered hexagonal (held flat)": {"r²SCAN+rVV10": 398.9, "r²SCAN": 408.2, "PBEsol": 370.4, "LDA": 380.2, "HSE06": 409.1, "methods_agree_on_the_sign": "yes"}, "rock salt": {"r²SCAN+rVV10": 644.9, "HSE06": 701.5, "methods_agree_on_the_sign": "yes among these, but there is no value in r²SCAN, PBEsol and LDA"}, "zinc blende": {"r²SCAN+rVV10": 3.5, "r²SCAN": 4.1, "PBEsol": 2.1, "LDA": 1.1, "HSE06": 7.3, "methods_agree_on_the_sign": "too close to tell"}}, "lowest_of_these": {"r²SCAN+rVV10": "wurtzite", "r²SCAN": "wurtzite", "PBEsol": "wurtzite", "LDA": "wurtzite or zinc blende (within 2 meV)", "HSE06": "wurtzite"}, "changes": {"from": "GaN, stress-free", "the layered hexagonal (held flat) phase's energy over the wurtzite phase's, in meV per formula unit": {"r²SCAN+rVV10": -91.3, "r²SCAN": -87.2, "PBEsol": -97.7, "LDA": -106.8, "HSE06": -80.6, "methods_agree_on_the_sign": "yes"}, "the rock salt phase's energy over the wurtzite phase's, in meV per formula unit": {"r²SCAN+rVV10": -246.4, "HSE06": -253.6, "methods_agree_on_the_sign": "yes among these, but there is no value in r²SCAN, PBEsol and LDA"}, "the zinc blende phase's energy over the wurtzite phase's, in meV per formula unit": {"r²SCAN+rVV10": -10.2, "r²SCAN": -9.9, "PBEsol": -9.5, "LDA": -9.7, "HSE06": -11.6, "methods_agree_on_the_sign": "yes"}, "the wurtzite phase's gap, in eV": {"r²SCAN+rVV10": -1.04, "r²SCAN": -1.05, "PBEsol": -0.96, "LDA": -1.0, "HSE06": -1.05, "methods_agree_on_the_sign": "yes"}, "the wurtzite phase's last filled and first empty levels, in eV": {"HSE06": [0.48, -0.57]}}, "phases": {"wurtzite": {"search": "PET-MAD relaxed 51 starts, of which 51 kept this phase, and r²SCAN+rVV10 refined 2.", "r²SCAN+rVV10": {"a_A": 3.246, "c_A": 5.241, "c_over_a": 1.615, "mean_u": 0.379, "least_and_most_buckling_of_a_column_A": [0.3, 0.75], "volume_per_cation_site_A3": 23.92, "by_element": {"Ga": {"coordination": 3.9, "bond_A": 1.948, "bader_charge_e": 1.65}, "Ge": {"coordination": 3.9, "bond_A": 1.886, "bader_charge_e": 2.04}, "Ca": {"coordination": 4.0, "bond_A": 2.248, "bader_charge_e": 1.44}, "N": {"coordination": 3.6, "bond_A": 1.947, "bader_charge_e": -1.67}}}, "r²SCAN": {"a_A": 3.254, "c_A": 5.253}, "PBEsol": {"a_A": 3.251, "c_A": 5.25}, "LDA": {"a_A": 3.22, "c_A": 5.202}, "gap_eV": {"r²SCAN+rVV10": 1.33, "r²SCAN": 1.31, "PBEsol": 0.93, "LDA": 1.13, "HSE06": 2.21}}, "layered hexagonal (held flat)": {"r²SCAN+rVV10": {"a_A": 3.398, "c_A": 4.629, "c_over_a": 1.362, "mean_u": 0.5, "least_and_most_buckling_of_a_column_A": [0.0, 0.0], "volume_per_cation_site_A3": 23.15, "by_element": {"Ga": {"coordination": 3.7, "bond_A": 1.967, "bader_charge_e": 1.68}, "Ge": {"coordination": 4.2, "bond_A": 1.938, "bader_charge_e": 2.07}, "Ca": {"coordination": 4.7, "bond_A": 2.265, "bader_charge_e": 1.43}, "N": {"coordination": 3.6, "bond_A": 1.975, "bader_charge_e": -1.69}}}, "r²SCAN": {"a_A": 3.4, "c_A": 4.665}, "PBEsol": {"a_A": 3.406, "c_A": 4.63}, "LDA": {"a_A": 3.375, "c_A": 4.581}, "gap_eV": {"r²SCAN+rVV10": 1.31, "r²SCAN": 1.3, "PBEsol": 0.86, "LDA": 1.06, "HSE06": 2.16}, "last_filled_and_first_empty_levels'_shifts_from_the_wurtzite_phase_eV": {"HSE06": [0.04, -0.01]}}, "rock salt": {"search": "PET-MAD relaxed 75 starts, of which 19 kept this phase, and r²SCAN+rVV10 refined 5.", "r²SCAN+rVV10": {"a_A": 4.396, "volume_per_cation_site_A3": 21.24, "by_element": {"Ga": {"coordination": 4.3, "bond_A": 2.028, "bader_charge_e": 1.65}, "Ge": {"coordination": 4.8, "bond_A": 1.969, "bader_charge_e": 2.04}, "Ca": {"coordination": 5.7, "bond_A": 2.397, "bader_charge_e": 1.46}, "N": {"coordination": 4.1, "bond_A": 2.029, "bader_charge_e": -1.67}}}, "gap_eV": {"r²SCAN+rVV10": 1.46, "HSE06": 2.23}, "last_filled_and_first_empty_levels'_shifts_from_the_wurtzite_phase_eV": {"HSE06": [-0.17, -0.15]}}, "zinc blende": {"search": "PET-MAD relaxed 51 starts, of which 51 kept this phase, and r²SCAN+rVV10 refined 2.", "r²SCAN+rVV10": {"a_A": 4.571, "volume_per_cation_site_A3": 23.87, "by_element": {"Ga": {"coordination": 3.9, "bond_A": 1.952, "bader_charge_e": 1.64}, "Ge": {"coordination": 3.9, "bond_A": 1.88, "bader_charge_e": 2.03}, "Ca": {"coordination": 4.0, "bond_A": 2.244, "bader_charge_e": 1.44}, "N": {"coordination": 3.7, "bond_A": 1.95, "bader_charge_e": -1.66}}}, "r²SCAN": {"a_A": 4.581}, "PBEsol": {"a_A": 4.578}, "LDA": {"a_A": 4.535}, "gap_eV": {"r²SCAN+rVV10": 1.44, "r²SCAN": 1.44, "PBEsol": 1.03, "LDA": 1.22, "HSE06": 2.36}, "last_filled_and_first_empty_levels'_shifts_from_the_wurtzite_phase_eV": {"HSE06": [-0.15, 0.0]}}}, "r²SCAN+rVV10_structure_of_the_wurtzite_phase": {"cell_A": [[9.739, 0.0, 0.0], [0.0, 11.245, 0.0], [0.0, 0.0, 10.483]], "fractional_positions": {"Ga": "0.9981 0.9929 0.9988; 0.1668 0.2545 0.0011; 0.0006 0.1652 0.2496; 0.1614 0.4135 0.2530; 0.9988 0.9987 0.5018; 0.1605 0.2560 0.4990; 0.9957 0.1683 0.7479; 0.1592 0.4186 0.7432; 0.0004 0.4969 0.9973; 0.9942 0.6636 0.2536; 0.1630 0.9197 0.2535; 0.9967 0.5019 0.5047; 0.1514 0.7499 0.4995; 0.9949 0.6666 0.7482; 0.1586 0.9092 0.7501; 0.3311 0.1705 0.2523; 0.4997 0.4181 0.2517; 0.5023 0.2531 0.4959; 0.3253 0.4981 0.0096; 0.5036 0.7380 0.0003; 0.5069 0.9216 0.2568; 0.5135 0.7486 0.4975; 0.5077 0.9047 0.7491; 0.8352 0.2547 0.9958; 0.6686 0.1648 0.2541; 0.6703 0.9989 0.5053; 0.8337 0.2449 0.5019; 0.6662 0.1716 0.7430; 0.8363 0.4158 0.7465; 0.6752 0.4992 0.0025; 0.8333 0.7488 0.9955; 0.8315 0.9211 0.2569; 0.6712 0.5009 0.5009; 0.8356 0.7528 0.5029; 0.6780 0.6664 0.7464; 0.8396 0.9155 0.7481", "Ge": "0.1620 0.7432 0.0037; 0.5009 0.2647 0.0088; 0.3323 0.6627 0.2515; 0.3268 0.4981 0.4974; 0.8371 0.4140 0.2532; 0.6719 0.6655 0.2533", "Ca": "0.3356 0.9967 0.9908; 0.3340 0.9992 0.4934; 0.3281 0.1652 0.7428; 0.5030 0.4187 0.7557; 0.3334 0.6821 0.7503; 0.6700 0.0061 0.9849", "N": "0.9972 0.9999 0.1869; 0.1620 0.2526 0.1890; 0.9987 0.1659 0.4351; 0.1625 0.4254 0.4356; 0.0012 0.0046 0.6886; 0.1384 0.2626 0.6789; 0.0008 0.1639 0.9400; 0.1647 0.4191 0.9377; 0.9931 0.4964 0.1901; 0.1675 0.7429 0.1903; 0.9920 0.6610 0.4356; 0.1413 0.9033 0.4303; 0.9959 0.5032 0.6896; 0.1380 0.7546 0.6778; 0.0036 0.6610 0.9452; 0.1476 0.8928 0.9411; 0.3345 0.9993 0.2163; 0.5055 0.2538 0.1923; 0.3298 0.1968 0.4323; 0.4973 0.4285 0.4376; 0.3325 0.9699 0.7110; 0.5168 0.2436 0.6696; 0.3436 0.1967 0.9569; 0.5001 0.4272 0.9781; 0.3276 0.5021 0.2001; 0.5028 0.7359 0.1956; 0.3310 0.6628 0.4331; 0.5261 0.9032 0.4345; 0.3131 0.4966 0.6671; 0.5308 0.7489 0.6736; 0.3234 0.6622 0.9696; 0.5079 0.8845 0.9293; 0.6700 0.0023 0.2010; 0.8336 0.2577 0.1887; 0.6693 0.1670 0.4372; 0.8350 0.4127 0.4322; 0.6731 0.0016 0.6956; 0.8334 0.2513 0.6876; 0.6586 0.2037 0.9322; 0.8377 0.4186 0.9379; 0.6783 0.5022 0.1972; 0.8272 0.7479 0.1897; 0.6756 0.6623 0.4292; 0.8346 0.9166 0.4431; 0.6914 0.5092 0.6786; 0.8367 0.7521 0.6879; 0.6725 0.6579 0.9396; 0.8523 0.9026 0.9302"}}, "notes_on_the_results": {"doubts": ["In r²SCAN, the rock salt phase distorted past our own limit of 0.40 Å rms. It ended 0.44 Å rms from that lattice's sites.", "In PBEsol, the rock salt phase distorted past our own limit of 0.40 Å rms. It ended 0.42 Å rms from that lattice's sites.", "In LDA, the rock salt phase distorted past our own limit of 0.40 Å rms. It ended 0.40 Å rms from that lattice's sites."]}, "run_times": ["one phase's search with PET-MAD, and its r²SCAN+rVV10 relaxations in our DFT code, 6 runs (96 atoms): 98 to 903 s each on 8 vCPUs (AMD EPYC, AMD EPYC 9755).", "one route's r²SCAN+rVV10 relaxations and elastic bands in our DFT code, with starts and steps from PET-MAD (96 atoms): 685 s on 8 vCPUs (AMD EPYC 9755).", "r²SCAN+rVV10 single points in our DFT code, with a search for lower electronic states and Bader charges (96 atoms): 820 s on 8 vCPUs (AMD EPYC 9755).", "the phases, bands and saddle relaxed again in r²SCAN, in our DFT code, with steps from PET-MAD (96 atoms): 1,343 s on 8 vCPUs (AMD EPYC 9755).", "r²SCAN single points in our DFT code, with a search for lower electronic states (96 atoms): 165 s on 8 vCPUs (AMD EPYC 9755).", "the phases, bands and saddle relaxed again in PBEsol, in our DFT code, with steps from PET-MAD (96 atoms): 686 s on 8 vCPUs (AMD EPYC 9755).", "PBEsol single points in our DFT code, with a search for lower electronic states (96 atoms): 98 s on 8 vCPUs (AMD EPYC 9755).", "the phases, bands and saddle relaxed again in LDA, in our DFT code, with steps from PET-MAD (96 atoms): 614 s on 8 vCPUs (AMD EPYC 9755).", "LDA single points in our DFT code, with a search for lower electronic states (96 atoms): 121 s on 8 vCPUs (AMD EPYC 9755).", "HSE06 single points in our DFT code, with a search for lower electronic states (96 atoms): 79 s on one H100."]}